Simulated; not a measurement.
{"formula": "Cu2CdGeTe3S", "space_group": "Cm", "property": "lattice thermal conductivity", "of": {"temperature_K": 600}, "method": {"name": "the phonons' Boltzmann equation with three-phonon, four-phonon and isotope scattering, and wave-like tunnelling between branches, on forces from r²SCAN+rVV10", "program": "The DFT code, phono3py 4.13 and FourPhonon 1.3, with our own scripts for the force constants", "known_error": "In our tests near 300 K, some in PBEsol, crystals that were too anharmonic for this method or had imaginary modes came out at 0.3 to 4 times the measured value."}, "notes": ["Te and S are ordered here on sites with like surroundings, over which a real sample may mix them at random. The conductivity is the ordered model's. Scattering by disorder is left out, so the disordered alloy's may be several times lower, above all where it mixes unlike masses.", "An element's sites are numbered in the order in which the structure lists them.", "Wavevectors q are in the reciprocal axes of the conventional cell.", "The values leave out spin–orbit coupling.", "The remaining notes are on the crystal's structure and ground state.", "The ground state's two gaps alone don't show whether spin–orbit coupling has inverted the bands.", "r²SCAN+rVV10 puts Cu's and Ag's filled d levels too high, so such a compound's gap is typically 0.6 to 1.1 eV too narrow, and can close."], "caution": "Some of these results are doubtful; see the notes after them.", "values": {"conductivity_W_per_m_K": null}, "structure": {"cell": {"a": 8.445, "b": 8.477, "c": 7.086, "beta": 125.56}, "sites": [["Cu", "4b", 0, 0.2242, 0], ["Cd", "2a", 0.4713, 0, 0.4572], ["Ge", "2a", 0.0076, 0, 0.4664], ["Te", "2a", 0.6253, 0, 0.1921], ["Te", "4b", 0.1309, 0.2377, 0.7524], ["S", "2a", 0.0962, 0, 0.2144]], "relaxed_in": "r²SCAN+rVV10", "starting_structure": "a calculated one from the Open Quantum Materials Database"}, "ground_state": {"method": "r²SCAN+rVV10", "program": "dft", "energy_above_hull_meV_per_atom": 34, "magnetic_order": "none"}, "notes_on_the_results": {"notes": ["The conductivity isn't settled, since in displacements as large as thermal motion's at 600 K the cubic forces are 31.6% of the harmonic ones, and we trust force constants of the lattice at rest only up to 30%. Its phonons' widths are on average 5.6% of their frequencies. The fitted force constants give no imaginary phonon.", "The solution itself came to 1.77 W/(m K), as a mean over directions. That and the figures below may be far off, and count as no values. In our tests, crystals that were too anharmonic mostly came out at 0.4 to 0.9 times their measured conductivities, but CuI at 4 times. The force constants were fitted to the forces in 178 randomly displaced supercells, without the long-range forces of Born charges, for which the crystal's gap in r²SCAN+rVV10 is too narrow.", "By direction, the solution came to 1.93 W/(m K) along a, 1.81 along b and 1.72 along c, and its principal values are 1.56, 1.81 and 1.94. The lowest lies 6° from the normal to a and b.", "The heat capacity is 1.59 MJ/(m³ K). In displacements as large as classical thermal motion's, the cubic forces are 32% of the harmonic ones. The strongest bonds set that figure, which says little of a loosely held atom. Over all the modes, most of which carry little heat, the phonons' widths are on average 5.6% of their frequencies, and would be 2.7% without four-phonon scattering. Four-phonon collisions make 24% of the scattering of those that carry the heat.", "Half of the heat is carried by phonons below 27 cm⁻¹, and nine tenths below 66, in a spectrum that reaches 329 and whose widest gap runs from 226 to 265. Half is carried by free paths of over 52 nm, in modes that hold 0.38% of the heat capacity. Half is carried by phonons that are faster than 1.9 km/s, and half by those that live longer than 22 ps. These medians follow whichever modes still carry the heat, so more scattering can raise them.", "By frequency, 32% of the heat is carried below 20 cm⁻¹, and from there, in steps of 10 cm⁻¹, the shares are 27, 18, 7, 5, 4, 2 and 1%, with 5% above 90. By branch, counted from the lowest at each wavevector, the first 6 carry 32, 28, 23, 2, 3 and 2%, and the other 18 together 10%.", "These are the 8 modes with the largest shares of the heat on this mesh of 1,458 wavevectors, each with its number of equivalent wavevectors, its frequency, speed and lifetime, and their joint share: branch 1 at q = (1/9, 1/9, 0), ×4, 12 cm⁻¹, 2.2 km/s, 100 ps, 2.5%; branch 3 at q = (1/9, 1/9, −1/9), ×4, 27 cm⁻¹, 3.7 km/s, 35 ps, 2.5%; branch 3 at q = (1/9, 0, −1/9), ×2, 23 cm⁻¹, 4.1 km/s, 46 ps, 2.5%; branch 3 at q = (0, 1/9, 0), ×2, 18 cm⁻¹, 4.1 km/s, 58 ps, 2.4%; branch 3 at q = (0, 0, 1/9), ×2, 23 cm⁻¹, 3.5 km/s, 60 ps, 2.4%; branch 3 at q = (1/9, 1/9, 0), ×4, 27 cm⁻¹, 3.7 km/s, 33 ps, 2.4%; branch 3 at q = (1/9, 0, 0), ×2, 22 cm⁻¹, 4.0 km/s, 46 ps, 2.4%; branch 1 at q = (1/9, 1/9, −1/9), ×4, 12 cm⁻¹, 2.1 km/s, 93 ps, 2.2%. The modes nearest Γ also stand for the longer waves that the mesh misses, so their shares, and those of the lowest frequencies, depend on the mesh. The four-phonon rates are sampled at random, so the lifetime and share of a mode that is scattered mostly that way can be far off.", "It would be 34% higher without four-phonon scattering, the same with one isotope of each element, and 1% lower by relaxation times, which treat every collision as resisting the flow. Tunnelling between modes gives 6% of it, or 0.11 W/(m K), which is left out of the shares of the heat above. Our own correction for the longest sound waves, which phono3py's mesh samples poorly, gives 15% of the conductivity. In grains of 100 nm, whose walls scatter every phonon, it is 1.11 W/(m K), or 63% as much. Of the heat in those grains, tunnelling aside, half is carried below 35 cm⁻¹ and nine tenths below 76, and the lowest three branches carry 73%. With the bulk crystal's tunnelling, the conductivity within such a grain is 1.26 W/(m K) along a, 1.16 along b and 1.05 along c. Tunnelling isn't calculated again for the mean values without four-phonon scattering, with one isotope of each element and in grains, but is held at 0.11 W/(m K).", "By the fitted force constants, the lowest optical mode at Γ is 45 cm⁻¹, moving the atoms mostly along b, with 40% of its kinetic energy on Te (22% on Te2 and 18% on Te1), 28% on Cu and 28% on Cd; and the lowest mode of the waves that double the cell, at q = (1, 0, 1/2), is 36 cm⁻¹, moving the atoms mostly along a, with 61% of its kinetic energy on Te (61% on Te2) and 38% on Cu. Under 40 cm⁻¹ the fit can be off by tens of cm⁻¹, and can hide a weak instability.", "At 600 K its phonons are strongly damped. Heat then also shifts their frequencies, which is left out, and can change the value by a third or more.", "A separate calculation of its harmonic spectrum, by frozen waves, found no imaginary mode at its own wavevectors."]}, "run_times": {"this_property": ["Drawing of randomly displaced supercells: 1 s on 4 vCPUs (Intel Xeon).", "r²SCAN+rVV10 single point, 182 runs: from 14 s (32 atoms, 16 k-points) to 1.9 min (40 atoms, 24 k-points) on 16 vCPUs (AMD EPYC), summing to 99 min.", "phono3py and FourPhonon, phonon Boltzmann transport with three-phonon scattering and randomly sampled four-phonon processes, after a fit of force constants to given forces (8 atoms, 1,458 three-phonon q-points): 5.0 min on 16 vCPUs (AMD EPYC).", "Together these used 28 vCPU-hours."]}}